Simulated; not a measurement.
{"title": "H₂O replacing H on (*Si)₃CH, on 4H-SiC(000-1), with one H on each top C atom", "sort": "exchange of an end group", "process": "chemical etching, by neutral molecules or atoms in a vacuum, with no ions, light or solvent", "equation": "(*Si)₃CH + H₂O(g) → (*Si)₃C(OH) + H₂(g)", "notation": "A star marks an atom that is bound to the rest of the solid, a dot a dangling bond, and (g) one molecule or atom in the gas.", "surface": "4H-SiC(000-1), with one H on each top C atom.", "molecules": ["H₂O, water"], "series": [{"series": "A molecule breaks one of a surface atom's bonds (the proton's relay: none; the surface: 4H-SiC(000-1), with one H on each top C atom; the site: 1; the bond: to H; the atom's end groups: H; the atom's bonds to the solid: 3)", "what_changes": "the etchant", "here": "H₂O"}, {"series": "A molecule breaks one of a surface atom's bonds (the etchant: H₂O; the surface: 4H-SiC(000-1), with one H on each top C atom; the site: 1; the bond: to H; the atom's end groups: H; the atom's bonds to the solid: 3)", "what_changes": "the proton's relay", "here": "none"}, {"series": "A molecule breaks one of a surface atom's bonds (the etchant: H₂O; the proton's relay: none; the atom's end groups: H; the atom's bonds to the solid: 3; the kind of bond: an end group's)", "what_changes": "the surface and its site", "here": "4H-SiC(000-1), with one H on each top C atom; site 1; (*Si)₃CH; bond to H"}], "method": {"slab": "The slab was cut from the bulk crystal, with 4 bilayers and an H-capped back. The lowest bilayer and its H are held. For this record DFT relaxed all but the 36 held atoms of the slab's 120 (Si₄₈C₄₈H₂₄), in a periodic cell of 10.65 by 10.65 Å at 120° (0.98 nm²) that is 27.5 Å high. The cell's sides and the held atoms' places were set beforehand, with our DFT code, another plane-wave PAW code.", "dft": "Plane-wave PAW DFT in VASP 6.6.1, with a cutoff of 500 eV, the Γ point alone, Gaussian smearing of 0.01 eV and a dipole correction. Each gas is one molecule in a box, at the same cutoff. The PAW datasets are VASP's C_GW_new, H_GW, O_GW_new and Si, whose projectors are applied in real space on slabs. Structures were converged on r²SCAN+rVV10's own forces, to 0.03 eV/Å unless a doubt says otherwise, by our optimiser, in which a learned potential only chooses the next point. Each energy is then a single point from a fresh start, with its total moment held at a whole number. Where a closed shell on a slab had orbitals that polarise easily, or a narrow gap, a start with opposed moments was tried too, and a triplet if that won, if the gap was narrow or, in r²SCAN+rVV10, if one atom had filled and empty levels close together. A molecule with a small gap was tried at other total moments. Other methods began from r²SCAN+rVV10's moments, and on a slab kept an open shell's total. The lowest state is given, and that search can miss a lower one. The values in HSE06-D3(BJ), rev-vdW-DF2 and RPBE are such single points on r²SCAN+rVV10's structures, and not those methods' own minima or saddles. RPBE has no dispersion term, so can put a state that dispersion binds, as it does a large adsorbed molecule, far too high. Short launches in RPBE start each run, seed its spins, and print the charges of r²SCAN+rVV10's orbitals, which they then hold still. Their energies and forces, of which VASP can warn, aren't used. HSE06's exact exchange is on VASP's coarser grid (PRECFOCK = Fast), which by an estimate puts about 1% of such cases off by 0.02 to 0.05 eV, or over 10% of a small value.", "search": "Paths were searched with the potential PET-MAD (PET-MAD-S 1.6, learned from r²SCAN without spin), with D3(BJ) added. From 1 choice of reacting atoms it relaxed 100 poses with the bonds half made, tried to climb from 10 of them to saddles, and drove the bonds from 10 other starts, and found 9 paths, repeats included. 3 of the lowest paths were then tried in DFT. The record gives one that runs downhill from the gas if there is one, and otherwise the lowest, preferring those without side reactions. Each saddle has a negative curvature in DFT, and was followed down on both sides. A lower path, or another reaction altogether, may exist. Any barrier between the gas and the path's start wasn't searched for in DFT. Beside those counts, a second search from 23 new starts, with another learned potential, offered DFT one further path. The path that is given came from it. The lowest product was also sought by a second search, from new starts.", "clusters": "A value “on a cluster” is the slab's in HSE06-D3(BJ), plus the named method's less HSE06-D3(BJ)'s on C4H18OSi3, which is cut from each structure around the reacting atoms, with H on its 13 cut bonds. A gas is its own cluster. Those runs are PySCF's, all-electron and scalar-relativistic (X2C), with density fitting and no counterpoise correction. The functionals are in x2c-TZVPPall with added diffuse functions, and the VV10 and rVV10 terms are evaluated on densities that were converged without them. CCSD(T) is on restricted Hartree–Fock orbitals in x2c-TZVPPall, with a frozen core, and without the empty natural orbitals that MP2 and HSE06 hardly fill. MP2 adds those orbitals and the step to x2c-QZVPPall with diffuse functions, without extrapolating. Whatever the cluster leaves out, such as most of a molecule's binding by dispersion, stays the hybrid's. As a test of the cut, the change from r²SCAN+rVV10 to HSE06-D3(BJ) in the barrier differs by 0.04 eV between cluster and slab, or 1% of that value. In six steps of deposition, ωB97M-V's values on a cluster lay a mean 0.07 eV (6%) from its values on the whole slab in our DFT code, mostly binding more, and 0.19 eV (25%) for one adsorption.", "zero_point_terms": "They are harmonic, from the vibrations of 8 atoms at and around the reacting bonds, with all the others held. DFT's are from central differences of 0.03 Å, which soften the turning of an X–H, so that a free H₂'s or HF's reads up to about 200i cm⁻¹. "}, "known_errors": ["Where 17 saddles from the same search were set against experiments, mostly for small molecules on silicon and metals, r²SCAN+rVV10's energy from the gas was off by 0.38 eV on average (70% of their mean size), and too low in 16. Against seven measured activation energies of eliminations from silanes, halodisilanes and germanes in the gas, r²SCAN+rVV10 with zero-point terms was off by 0.18 eV on average (8%), and missed our mark on the changes between like reactions (0.28 eV off, or about 100% of their mean size). On those molecules ωB97M-V (7%) and CCSD(T) (5%) met our marks. The highest step of one atom's removal didn't predict the measured activation energies of eight whole etches of Si and SiO₂, and missed our mark. Three of those, all by halogens or their atoms, had a stage for which no path to a stable product was found, and the other five were off by 0.8 eV on average (about 80%). These checks, and any counts of repeated searches, are from calculations in our DFT code, another code. The quickest 26 of 28 steps that were searched afresh in both codes had the same sort of outcome, though in one a search found only a part of the path. Their r²SCAN+rVV10 barriers and other energies differed by a mean 0.018 eV (under 2%), and by at most 0.05 eV but for two reaction energies (0.13 and 0.28 eV), whose searches probably found different products. The other 2 weren't compared.", "In a random 44 steps with a whole barrier, a harder search from another seed moved that by a mean 0.04 eV (3%), and lowered no highest saddle by over 0.05 eV, but in two it found only a barrier 0.3 or 0.5 eV (5 or 48%) higher. Of eight with a partial or stray path, it lowered one by 1.05 eV (75% of those barriers' mean). Of 11 with no barrier, it gave a saddle in one. ", "Energies are electronic ones, extrapolated to no smearing, with no zero-point, thermal or entropy terms and no spin–orbit coupling. They hold for this slab and coverage, and the slab's size wasn't varied for this case."], "doubts": ["Some of these results are doubtful; see the notes after them."], "reacting_bonds": {"mechanism_searched": "The reacting C atom gains OH, and the H atom from which it parts gains H.", "site_and_mechanism": "directly", "bonds_to_form": ["C85–O121", "H109–H122"], "bonds_to_break": ["O121–H122", "C85–H109"]}, "outcome": "One saddle was found on the path.", "values": [{"quantity": "barrier", "definition": "The energy of the saddle less that of the path's start.", "eV": {"r²SCAN+rVV10": 4.44, "CCSD(T) on a cluster": 4.87, "HSE06-D3(BJ)": 4.67, "rev-vdW-DF2": 4.19, "RPBE": 4.51, "ωB97M-V on a cluster": 4.84}, "agreement": "The slab's 3 methods with dispersion span 0.48 eV, or 11% of r²SCAN+rVV10's value.", "zero_point_term_to_add_eV": {"r²SCAN+rVV10": -0.17}}, {"quantity": "saddle's energy from the gas", "definition": "The energy of the saddle less that of the reactants apart. It's negative where the saddle lies below the gas's level.", "eV": {"r²SCAN+rVV10": 4.28, "CCSD(T) on a cluster": 4.73, "HSE06-D3(BJ)": 4.51, "rev-vdW-DF2": 4.05, "RPBE": 4.57, "ωB97M-V on a cluster": 4.69}, "agreement": "The slab's 3 methods with dispersion agree on the sign, and span 0.46 eV, or 11% of r²SCAN+rVV10's value. RPBE, without dispersion, has the same sign as r²SCAN+rVV10.", "zero_point_term_to_add_eV": {"r²SCAN+rVV10": -0.14}}, {"quantity": "reverse barrier", "definition": "The energy of the saddle less that of the path's end.", "eV": {"r²SCAN+rVV10": 2.9, "CCSD(T) on a cluster": 3.26, "HSE06-D3(BJ)": 3.03, "rev-vdW-DF2": 2.83, "RPBE": 2.99, "ωB97M-V on a cluster": 3.24}, "agreement": "The slab's 3 methods with dispersion span 0.20 eV, or 7% of r²SCAN+rVV10's value.", "zero_point_term_to_add_eV": {"r²SCAN+rVV10": 0.02}}, {"quantity": "largest rise", "definition": "Each method's own largest rise from one state to a later one, between the reactants and the products, among the states that it calculated. In r²SCAN+rVV10 it's from the path's start to the saddle.", "eV": {"r²SCAN+rVV10": 4.44, "CCSD(T) on a cluster": 4.87, "HSE06-D3(BJ)": 4.67, "rev-vdW-DF2": 4.19, "RPBE": 4.57, "ωB97M-V on a cluster": 4.84}, "agreement": "The slab's 3 methods with dispersion span 0.48 eV, or 11% of r²SCAN+rVV10's value.", "zero_point_term_to_add_eV": {"r²SCAN+rVV10": -0.17}}, {"quantity": "adsorption energy", "definition": "The energy of the path's start less that of the reactants apart. It's negative where the gas binds, before it reacts. Only places near the reacting sites were searched.", "eV": {"r²SCAN+rVV10": -0.17, "CCSD(T) on a cluster": -0.14, "HSE06-D3(BJ)": -0.16, "rev-vdW-DF2": -0.14, "RPBE": 0.05, "ωB97M-V on a cluster": -0.15}, "agreement": "The slab's 3 methods with dispersion agree on the sign, and span 0.03 eV, or 18% of r²SCAN+rVV10's value. RPBE, without dispersion, has the opposite sign to r²SCAN+rVV10.", "zero_point_term_to_add_eV": {"r²SCAN+rVV10": 0.03}}, {"quantity": "reaction energy", "definition": "The energy of the products apart less that of the reactants apart. It's negative where the step releases energy. The surface after was relaxed from this path's end, and may not be in its lowest form.", "eV": {"r²SCAN+rVV10": 1.43, "CCSD(T) on a cluster": 1.54, "HSE06-D3(BJ)": 1.55, "rev-vdW-DF2": 1.28, "RPBE": 1.58, "ωB97M-V on a cluster": 1.51}, "agreement": "The slab's 3 methods with dispersion agree on the sign, and span 0.27 eV, or 19% of r²SCAN+rVV10's value. RPBE, without dispersion, has the same sign as r²SCAN+rVV10.", "zero_point_term_to_add_eV": {"r²SCAN+rVV10": -0.2}}, {"quantity": "reaction energy before anything leaves", "definition": "The energy of the path's end less that of the reactants apart.", "eV": {"r²SCAN+rVV10": 1.38, "CCSD(T) on a cluster": 1.47, "HSE06-D3(BJ)": 1.48, "rev-vdW-DF2": 1.22, "RPBE": 1.58, "ωB97M-V on a cluster": 1.45}, "agreement": "The slab's 3 methods with dispersion agree on the sign, and span 0.26 eV, or 19% of r²SCAN+rVV10's value. RPBE, without dispersion, has the same sign as r²SCAN+rVV10.", "zero_point_term_to_add_eV": {"r²SCAN+rVV10": -0.16}}, {"quantity": "desorption energy of what leaves", "definition": "The energy of the products apart less that of the path's end. It includes the surface's relaxation afterwards, and no barrier to it was searched for.", "eV": {"r²SCAN+rVV10": 0.05, "CCSD(T) on a cluster": 0.06, "HSE06-D3(BJ)": 0.07, "rev-vdW-DF2": 0.06, "RPBE": 0.0, "ωB97M-V on a cluster": 0.06}, "agreement": "The slab's 3 methods with dispersion agree on the sign, and span 0.02 eV.", "zero_point_term_to_add_eV": {"r²SCAN+rVV10": -0.04}}], "rate_constants": {"about": "log₁₀ of rates in s⁻¹ over one saddle at one site, by harmonic transition-state theory. Each takes its method's energies, and r²SCAN+rVV10's quantum vibrations of the atoms that the zero-point terms cover, with those under 50 cm⁻¹ raised to that. The spread is that of the methods with dispersion. It isn't the whole error, since tunnelling, other paths, anharmonic motion and the other atoms' entropy are left out. None is given where a barrier is too low for the theory, or from a molecule that the method binds by under 3kT. They haven't been checked against measurements, and aren't rates of growth or etching.", "tables": [{"of": "From the gas over the saddle. It's for a free site and an ideal gas at 1 Torr, and holds while adsorbed molecules mostly desorb again. None is given where they would mostly fill the site.", "rates": [{"celsius": 25, "log10_per_second": {"r²SCAN+rVV10": -67.2, "CCSD(T) on a cluster": -74.8, "HSE06-D3(BJ)": -71.2, "rev-vdW-DF2": -63.3, "RPBE": -72.1, "ωB97M-V on a cluster": -74.2}, "spread_in_decades": 11.5}, {"celsius": 250, "log10_per_second": {"r²SCAN+rVV10": -37.1, "CCSD(T) on a cluster": -41.5, "HSE06-D3(BJ)": -39.4, "rev-vdW-DF2": -34.9, "RPBE": -39.9, "ωB97M-V on a cluster": -41.1}, "spread_in_decades": 6.6}, {"celsius": 600, "log10_per_second": {"r²SCAN+rVV10": -20.9, "CCSD(T) on a cluster": -23.5, "HSE06-D3(BJ)": -22.3, "rev-vdW-DF2": -19.6, "RPBE": -22.6, "ωB97M-V on a cluster": -23.3}, "spread_in_decades": 3.9}]}, {"of": "From the path's start over the saddle. The molecule can desorb instead, so this doesn't rank gases by how readily they react.", "rates": [{"celsius": 25, "log10_per_second": {"r²SCAN+rVV10": -61.4, "CCSD(T) on a cluster": -68.6, "HSE06-D3(BJ)": -65.2, "rev-vdW-DF2": -57.1, "RPBE": null, "ωB97M-V on a cluster": -68.1}, "spread_in_decades": 11.5}, {"celsius": 250, "log10_per_second": {"r²SCAN+rVV10": -30.6, "CCSD(T) on a cluster": null, "HSE06-D3(BJ)": null, "rev-vdW-DF2": null, "RPBE": null, "ωB97M-V on a cluster": null}}]}]}, "notes": ["A separate search over sites and conformers found no product of this equation alone that lies more than 0.05 eV below this path's."], "states": {"about": "All of these are r²SCAN+rVV10's, unless a key names another method. An atom's number is its place in the cell, and a bonded neighbour is any atom within about 1.3 times the sum of the covalent radii, which at a saddle can be a mere contact. Energies count from the surface before the step, with any arriving gas far away. An imaginary wavenumber is from DFT's curvature along a direction that the optimiser's model gave, so its size is roughly a lower limit. Stiff vibrations are the harmonic ones above 1300 cm⁻¹, of the atoms around the reacting bonds alone. A slab's gap and edges are those of the whole thin slab at its k-points, surface states and underside included, so they aren't the material's own. Where a molecule has no bound empty level, its LUMO is a state of its box. The dipole is the whole cell's, and is positive where its positive end is on top. Bader's charges are from VASP's smooth valence density, in basins that critic2 found, and in tests lay up to 0.23 e from those of our DFT code (about 6% of Si's, and 10% of H's). ", "in_order": [{"state": "the surface before the step", "is": "a minimum", "lengths_Å": {"C85–H109": 1.1}, "stiff_vibrations_per_cm": [2985], "bonded_neighbours_Å": {"C85": "H109 1.10, Si82 1.87, Si73 1.87, Si83 1.87", "H109": "C85 1.10"}, "bader_charges_e": {"C85": -2.11, "H109": 0.02}, "gap_eV": {"r²SCAN+rVV10": 2.93, "HSE06-D3(BJ)": 3.52}, "band_edges_from_the_vacuum_eV": {"r²SCAN+rVV10": {"highest_filled": -4.09, "lowest_empty": -1.16}, "HSE06-D3(BJ)": {"highest_filled": -4.45, "lowest_empty": -0.93}}, "dipole_e_Å": 1.14}, {"state": "the arriving gas", "is": "a molecule of H₂O", "lengths_Å": {"O121–H122": 0.96}, "stiff_vibrations_per_cm": [1629, 3778, 3882], "bonded_neighbours_Å": {"O121": "H122 0.96, H123 0.96", "H122": "O121 0.96"}, "bader_charges_e": {"O121": -1.25, "H122": 0.62}, "homo_lumo_gap_eV": {"r²SCAN+rVV10": 7.19, "HSE06-D3(BJ)": 7.95}}, {"state": "the path's start", "is": "a minimum", "energy_eV": -0.17, "lengths_Å": {"C85–O121": 3.59, "H109–H122": 2.19, "O121–H122": 0.96, "C85–H109": 1.1}, "stiff_vibrations_per_cm": [1620, 2989, 3739, 3848], "bonded_neighbours_Å": {"C85": "H109 1.10, Si73 1.87, Si83 1.87, Si82 1.87", "H109": "C85 1.10", "O121": "H123 0.96, H122 0.96", "H122": "O121 0.96"}, "bader_charges_e": {"C85": -2.12, "H109": 0.03, "O121": -1.26, "H122": 0.63, "sum over the atoms from the gas": -0.02}, "gap_eV": {"r²SCAN+rVV10": 2.93, "HSE06-D3(BJ)": 3.52}, "dipole_e_Å": 1.03}, {"state": "the saddle", "is": "a saddle", "energy_eV": 4.28, "lengths_Å": {"C85–O121": 2.19, "H109–H122": 1.18, "O121–H122": 1.06, "C85–H109": 2.28}, "angles_deg": {"H122–O121–C85": 73, "H109–C85–O121": 59, "O121–H122–H109": 159, "C85–H109–H122": 68}, "imaginary_wavenumber_per_cm": 493, "stiff_vibrations_per_cm": [1551, 1997, 3741], "bonded_neighbours_Å": {"C85": "Si83 1.85, Si82 1.86, Si73 1.86", "H109": "Si83 1.90", "O121": "H123 0.97, H122 1.06", "H122": "O121 1.06"}, "bader_charges_e": {"C85": -1.85, "H109": -0.47, "O121": -1.17, "H122": 0.55}, "gap_eV": {"r²SCAN+rVV10": 1.18, "HSE06-D3(BJ)": 1.87}, "dipole_e_Å": 0.95, "other_bonds_since_the_reactants": "Si83–H109 formed"}, {"state": "the path's end", "is": "a minimum", "energy_eV": 1.38, "lengths_Å": {"C85–O121": 1.48, "H109–H122": 0.75, "O121–H122": 2.66, "C85–H109": 4.47}, "stiff_vibrations_per_cm": [3716, 4328], "bonded_neighbours_Å": {"C85": "O121 1.48, Si73 1.89, Si82 1.89, Si83 1.89", "H109": "H122 0.75", "O121": "H123 0.97, C85 1.48", "H122": "H109 0.75"}, "bader_charges_e": {"C85": -1.58, "H109": 0.0, "O121": -1.11, "H122": 0.0}, "gap_eV": {"r²SCAN+rVV10": 2.87, "HSE06-D3(BJ)": 3.47}, "dipole_e_Å": 0.99}, {"state": "the surface after the step", "is": "a minimum", "lengths_Å": {"C85–O121": 1.48}, "stiff_vibrations_per_cm": [3717], "bonded_neighbours_Å": {"C85": "O121 1.48, Si82 1.89, Si73 1.89, Si83 1.89", "O121": "H123 0.97, C85 1.48"}, "bader_charges_e": {"C85": -1.58, "O121": -1.12}, "gap_eV": {"r²SCAN+rVV10": 2.87, "HSE06-D3(BJ)": 3.46}, "band_edges_from_the_vacuum_eV": {"r²SCAN+rVV10": {"highest_filled": -4.31, "lowest_empty": -1.44}, "HSE06-D3(BJ)": {"highest_filled": -4.71, "lowest_empty": -1.25}}, "dipole_e_Å": 1.0}, {"state": "the leaving gas", "is": "a molecule of H₂", "lengths_Å": {"H109–H122": 0.74}, "stiff_vibrations_per_cm": [4380], "bonded_neighbours_Å": {"H109": "H122 0.74", "H122": "H109 0.74"}, "bader_charges_e": {"H109": 0.03, "H122": -0.03}, "homo_lumo_gap_eV": {"r²SCAN+rVV10": 10.87, "HSE06-D3(BJ)": 11.46}}]}, "structures": {"about": "Positions in Å of the reacting groups and the atoms that hold them, with the vacuum along +z. The minima and saddles are r²SCAN+rVV10's. The slab is periodic in its plane, so two bonded atoms may be printed a cell apart.", "the path's start": "Si73 -0.89 4.62 15.05; Si82 -3.55 3.07 15.05; Si83 -3.55 6.15 15.04; C85 -2.67 4.61 15.64; H109 -2.69 4.64 16.74; O121 -1.98 2.94 18.74; H122 -1.66 3.05 17.84; H123 -1.28 3.30 19.30", "the saddle": "Si73 -0.84 4.61 15.03; Si82 -3.57 3.02 15.03; Si83 -3.56 6.17 15.28; C85 -2.65 4.58 15.45; H109 -3.37 5.92 17.15; O121 -2.52 3.93 17.54; H122 -2.93 4.90 17.55; H123 -1.60 4.03 17.81", "the path's end": "Si73 -0.88 4.60 15.03; Si82 -3.55 3.07 15.04; Si83 -3.56 6.15 15.03; C85 -2.66 4.61 15.65; H109 -3.88 6.76 19.38; O121 -2.70 4.59 17.13; H122 -3.89 6.18 18.91; H123 -2.10 5.28 17.44"}, "notes_on_the_results": {"doubts": ["It ends on a hexagonally stacked bilayer, which is one of this polytype's two sorts of terrace.", "Another proposed path, which might be lower, came to nothing in DFT. It reacted in another way first."]}, "run_times": ["search for the step's paths with the learned potential PET-MAD and D3(BJ) (123 atoms): 2,885 s on 16 vCPUs (Intel Xeon).", "starts for a second search with the learned potential PET-MAD and D3(BJ) (123 atoms): 265 s on 8 vCPUs (AMD EPYC).", "searches for saddles and their ends with a learned potential, and not DFT (123 atoms): 91 s on one shared H100.", "single points on a second search's paths with the learned potential PET-MAD and D3(BJ) (123 atoms): 52 s on 4 vCPUs (Intel Xeon).", "search for the lowest product with the learned potential PET-MAD and D3(BJ) (123 atoms): 296 s on 16 vCPUs (AMD EPYC).", "first guesses at the step's saddles with the learned potential PET-MAD and D3(BJ) (123 atoms): 334 s on 16 vCPUs (AMD EPYC).", "relaxations with a learned potential, and not DFT (121 atoms): 26 s on one shared H100.", "checks of the proposed structures with the learned potential PET-MAD and D3(BJ) (123 atoms): 38 s on 8 vCPUs (AMD EPYC).", "single points of a molecule or a capped cluster in HSE06-D3(BJ), ωB97M-V, r²SCAN+rVV10, in a triple-zeta basis, in PySCF, 7 runs (2 to 26 atoms): 6 to 219 s each on 8 vCPUs (AMD EPYC).", "CCSD(T) of a molecule or a capped cluster in a triple-zeta basis, with MP2 in a quadruple-zeta one, in PySCF, 5 runs (23 to 26 atoms): 435 to 746 s each on 16 vCPUs (AMD EPYC).", "CCSD(T) of a molecule or a capped cluster in a triple-zeta basis, with MP2 in a quadruple-zeta one, in PySCF, 2 runs (2 to 3 atoms): 5 to 6 s each on 8 vCPUs (AMD EPYC)."]}